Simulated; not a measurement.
{"formula": "FeSn2F11", "space_group": "Ibam", "property": "electric field gradients and quadrupole couplings", "method": {"name": "r²SCAN+U (U = 2.5 eV on Fe)", "program": "dft", "known_error": "In our tests on 74 crystals, none a known magnet or with a U, 83 quadrupole couplings lay typically 10% from the measured ones, but small ones can be far off, and in four salts with nearly degenerate d orbitals Fe's Mössbauer splittings were mostly 1.6 to 3 times too large."}, "notes": ["The gradients are for atoms at rest. Vzz is the tensor's principal value of largest size. A site's number counts its element's sites in the structure's order.", "Spin–orbit coupling is left out, which can move the gradients at and beside Sn. In our tests it moved some heavy elements' by next to nothing, and Bi's in Bi₂Se₃ by over half.", "The gradients are those of the magnetic state, whose order, uneven filling of the orbitals or slight distortion can give a site a gradient or an asymmetry that the structure's symmetry forbids. Where it makes a site's atoms differ, the largest is given.", "The remaining notes are on the crystal's structure and ground state.", "In our tests on five chlorides and bromides, the gap in r²SCAN with a U was up to 1.5 eV too narrow. We have tested no fluoride, whose gap may be several eV too narrow.", "r²SCAN+U can choose the wrong magnetic order, or give one to a crystal that really has none."], "structure": {"cell": {"a": 7.634, "b": 9.463, "c": 10.013}, "sites": [["Fe", "4a", 0, 0, 0.25], ["Sn", "8j", 0.1278, 0.3105, 0], ["F", "4d", 0.5, 0, 0], ["F", "8j", 0.136, 0.7133, 0], ["F", "16k", 0.0819, 0.143, 0.1303], ["F", "16k", 0.2366, 0.4026, 0.1539]], "relaxed_in": "r²SCAN+U (U = 2.5 eV on Fe)", "starting_structure": "a calculated one from the Alexandria database"}, "values": {"sites": {"Fe": {"Vzz_1e21_V_per_m2": 8.18, "asymmetry": 0.53}, "Sn": {"Vzz_1e21_V_per_m2": 4.28, "asymmetry": 0.1}, "F1": {"Vzz_1e21_V_per_m2": 18.1, "asymmetry": 0.22, "Vzz_axis": "towards a neighbouring Sn"}, "F2": {"Vzz_1e21_V_per_m2": 17.4, "asymmetry": 0.09, "Vzz_axis": "towards a neighbouring Sn"}, "F3": {"Vzz_1e21_V_per_m2": 16.1, "asymmetry": 0.11, "Vzz_axis": "along its bonds to Fe and Sn"}, "F4": {"Vzz_1e21_V_per_m2": 15.7, "asymmetry": 0.26, "Vzz_axis": "towards a neighbouring Sn"}}}, "ground_state": {"method": "r²SCAN+U", "program": "dft", "energy_above_hull_meV_per_atom": 99, "magnetic_order": "antiferromagnetic"}, "notes_on_the_results": {"notes": ["By Löwdin's projections, F1's p orbital along the axis of Vzz holds 1.72 electrons, and the two across it 1.96 each on average; F2's p orbital along the axis of Vzz holds 1.72 electrons, and the two across it 1.95 each on average; F3's p orbital along the axis of Vzz holds 1.76 electrons, and the two across it 1.95 each on average. These counts move charge from anions to cations, so they compare only between sites with like neighbours, and to about 0.03 electron. In our tests such counts followed large changes of a gradient, but not always those of about 10%."]}, "run_times": {"this_property": ["r²SCAN+U single point with electric field gradients (28 atoms, 108 k-points, spin-polarised): 58 s on 16 vCPUs (AMD EPYC).", "r²SCAN+U single point (28 atoms, 108 k-points, spin-polarised): 60 s on 16 vCPUs (AMD EPYC).", "Together these used 31 vCPU-minutes."]}}